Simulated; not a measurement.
{"formula": "La4BiTe3", "space_group": "Cmmm", "property": "orbital make-up of the electronic states", "method": {"name": "r²SCAN+rVV10, with Löwdin's projections of the states", "program": "our DFT code", "known_error": "In our tests on 61 crystals, our DFT code and VASP agreed within 0.05 eV on a centre and 1 point on a share nine times in ten, but another choice of orbitals often changes a share by 10 to 60% of itself, and typically moves a centre by 0.1 eV, or by 0.3 for an early metal's d and 0.7 for a metal's p."}, "notes": ["Our DFT code projects the states on free atoms' orbitals, made orthogonal by Löwdin's method, and our own script averages over energy, so counts and shares are approximate.", "A shell's centre is the mean energy of the middle 80% of its filled states, over all its element's atoms, and its marks are the means around their 10% and 90% points. Its count includes its share of the bonds, so a formally empty shell has one too.", "Energies are from the Fermi level, and states are counted down to −12 eV, or −17 for La 5d, Bi 6s, Bi 6p, Te 5s and Te 5p. A shell may have gaps between its marks, so its centre is a mean and needn't be a level. Weight in a distant band can pull a mark far out, and the centre too.", "Densities of states are of both spins, and are converged to about 5%, except beside narrow peaks and in dips. Those at the Fermi level are averaged over about 0.1 eV, so beside a steep edge they take in its tail.", "The rest of the states lies in shells that aren't named, such as most elements' outer s, or in no orbital, as between the atoms. Most metals' empty p shells aren't projected on, so their neighbours' counts and shares take in part of that weight.", "The d shell of La is wide enough to take in part of the neighbours' states, so its weight in the filled states and at the Fermi level can be too high.", "The f shell of La is empty in the free atom, so its count is mixed in from other states, and its weight in the filled states and at the Fermi level depends much on the projection.", "These states are calculated without spin–orbit coupling, which would split Bi 6p and Te 5p."], "structure": {"cell": {"a": 9.19, "b": 13.008, "c": 4.602}, "sites": [["La", "4g", 0.25, 0, 0], ["La", "4j", 0, 0.25, 0.5], ["Bi", "2c", 0.5, 0, 0.5], ["Te", "2d", 0, 0, 0.5], ["Te", "4e", 0.25, 0.25, 0]], "relaxed_in": "r²SCAN+rVV10", "starting_structure": "a calculated one from the Alexandria database"}, "values": {"filled_shells": {"La 5d": {"electrons_per_atom": 2.1, "centre_eV": null, "lower_mark_eV": null, "upper_mark_eV": -0.3}, "La 4f": {"electrons_per_atom": 0.2, "centre_eV": -1.94, "lower_mark_eV": -4.1, "upper_mark_eV": -0.1}, "Bi 6s": {"electrons_per_atom": 1.5, "centre_eV": -11.0, "lower_mark_eV": -11.1, "upper_mark_eV": -10.9}, "Bi 6p": {"electrons_per_atom": 3.7, "centre_eV": -2.45, "lower_mark_eV": -3.5, "upper_mark_eV": -2.0}, "Te 5s": {"electrons_per_atom": 1.6, "centre_eV": -12.25, "lower_mark_eV": -12.5, "upper_mark_eV": -12.0}, "Te 5p": {"electrons_per_atom": 4.4, "centre_eV": -4.02, "lower_mark_eV": -4.8, "upper_mark_eV": -3.2}}, "states_at_the_fermi_level_per_eV_per_atom": 0.55, "mean_states_per_eV_per_atom_in_ranges_from_the_fermi_level": {"−1.5 to 0 eV": 0.25, "−0.3 to 0 eV": 0.45, "0 to 0.3 eV": 0.7, "0 to 1.5 eV": 3.08}, "shares_at_the_fermi_level_percent": {"La 5d": 71, "La 4f": 17, "Te 5p": 4, "Bi 6p": 2, "the rest": 6}, "states_at_the_fermi_level_per_eV_per_atom_of_its_element": {"La 5d": 0.78, "La 4f": 0.18, "Bi 6s": 0.002, "Bi 6p": 0.11, "Te 5s": 0.004, "Te 5p": 0.06}}, "ground_state": {"method": "r²SCAN+rVV10", "program": "our DFT code", "energy_above_hull_meV_per_atom": 1, "magnetic_order": "none"}, "notes_on_the_results": {"notes": ["Part of La 5d lies far down, among the s bands, which pull its lower mark down to −8.2 eV, and can pull its centre too, which comes out at −2.93 eV, so neither is given as a value.", "Within 1.5 eV of the Fermi level the density of states, per eV and atom and averaged over about 0.1 eV, is highest (12.65) at the upper end of that range. Within 1.5 eV of the Fermi level it is lowest (0.006) at the lower end of that range."]}, "run_times": {"this_property": ["Our DFT code, r²SCAN+rVV10 single point with density of states (8 atoms, 200 k-points, 1,134-point k-mesh for the density of states): 28 s on 16 vCPUs (AMD EPYC)."]}}